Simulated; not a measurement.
{"material": "amorphous Sc₀.₈Ga₀.₂O₁.₅ on InAlAs₂", "family": "amorphous insulators on silicon, germanium and other cubic channels", "design": {"channel": "InAlAs2", "host": "Sc", "guest": "Ga", "share": 0.2, "nitrogen": 0}, "what": "one cell of amorphous Sc₀.₈Ga₀.₂O₁.₅", "formula": "Ga9Sc35O66", "method": "Quenched from the melt with the learned potential PET-MAD, which also gave the vibrations, and relaxed with its cell in r²SCAN (our DFT code). The gap with vibrations is from one snapshot, so its difference from the gap at rest is noisy. A gap is at Γ. It passes over one filled level for every 20 anions, and up to as many empty ones that are spread over fewer than ten atoms. Our DFT code is version 0.2.0, and VASP is version 6.6.1, in our patched build r10. PET-MAD gives forces in two ways, as the gradient of its energy and by a quicker direct prediction, which needn't agree with it. This cell was quenched with the gradient, and the glasses in the method's own check against measurements with the direct forces. The optical permittivity is from r²SCAN in VASP.", "check_against_measurements": {"summary": "This method failed its check, against internal photoemission from one group on 12 channels and photoemission from seven groups on silicon. Between channels, a change in the insulator's conduction edge over the channel's valence edge was 0.68 eV off (root mean square), where 0.5 was allowed and predicting no change gives 0.70. A change of insulator was 0.69 eV off for electrons, against 0.64, and 0.87 for holes, against 0.92. Without silica, both were about twice as far off as predicting no change. Against internal photoemission, the conduction edges of insulators other than silica lay 0.5 eV too low on silicon, on average, and 0.5 eV too high on germanium. Barriers for holes were 0.7 eV too high on average, and Al₂O₃'s and HfO₂'s on silicon 0.9 to 2.3 eV too high. Nine of the alloy channels weren't compared, SiGe among them. The channel's gap, which the barrier for electrons subtracts, is unchecked, as are the density, the permittivity and the bonds.", "properties": {}}, "caveats": ["By our own rule, a cell is partly crystallised if its cations' strongest Bragg peak is over half a perfect crystal's. Glassy ones have 0.15 to 0.4 of it, and some lie between.", "The hybrid's gaps of these glasses can miss those of real films by about 2 eV either way. Silica's is 9.9 eV against a measured 8.9 (Afanas'ev and Stesmans, 2000)."], "quench_ps": 13.8, "partly_crystallised": false, "density_g_cm3": 3.99, "optical_permittivity_zz": 4.029, "gap_ev": {"r2scan": 4.275, "hse06": 5.367, "dielectric_dependent_pbe0": 6.096, "dielectric_dependent_pbe0_with_vibrations": 5.279}, "cations": {"Ga": {"anions_around": 4.778, "median_bond_angstrom": 1.914}, "Sc": {"anions_around": 6.0, "median_bond_angstrom": 2.12}}, "largest_force_left_ev_angstrom": 0.043, "structure_from_learned_potential": {"lattice_angstrom": [[11.128, 0.0, 0.0], [0.0, 11.128, 0.0], [0.0, 0.0, 11.128]], "sites_fractional": [["Ga", 0.2171, 0.7464, 0.3519], ["O", 0.5739, 0.7471, 0.8123], ["O", 0.4823, 0.5484, 0.9394], ["Ga", 0.5079, 0.228, 0.6149], ["O", 0.1738, 0.6635, 0.7566], ["O", 0.5044, 0.3601, 0.7165], ["O", 0.3043, 0.2363, 0.1647], ["Sc", 0.4235, 0.1466, 0.0582], ["O", 0.3241, 0.7752, 0.4805], ["O", 0.9728, 0.3438, 0.7014], ["O", 0.7071, 0.828, 0.0359], ["O", 0.6076, 0.0005, 0.8055], ["O", 0.7155, 0.5971, 0.0316], ["O", 0.0746, 0.7922, 0.518], ["Sc", 0.8307, 0.4543, 0.661], ["Ga", 0.4293, 0.9071, 0.4502], ["Sc", 0.4711, 0.9046, 0.8631], ["O", 0.3686, 0.4944, 0.404], ["Ga", 0.9416, 0.1468, 0.058], ["Sc", 0.3379, 0.5963, 0.8195], ["O", 0.8291, 0.6926, 0.4476], ["Ga", 0.5999, 0.7004, 0.9688], ["Sc", 0.0357, 0.9067, 0.1745], ["O", 0.2383, 0.2103, 0.9356], ["Sc", 0.7346, 0.5418, 0.4209], ["O", 0.8471, 0.2052, 0.4229], ["O", 0.4845, 0.4984, 0.1954], ["O", 0.1399, 0.8781, 0.0276], ["O", 0.5932, 0.0522, 0.0473], ["Sc", 0.0949, 0.4901, 0.7198], ["Sc", 0.4952, 0.4766, 0.554], ["O", 0.8989, 0.459, 0.4602], ["O", 0.2743, 0.693, 0.9718], ["O", 0.0309, 0.0328, 0.6019], ["Sc", 0.5077, 0.742, 0.6463], ["Sc", 0.1054, 0.7328, 0.9153], ["O", 0.6777, 0.4577, 0.5705], ["Sc", 0.2559, 0.0847, 0.2699], ["O", 0.0748, 0.3785, 0.2652], ["O", 0.5673, 0.8906, 0.5523], ["O", 0.1242, 0.2605, 0.5305], ["Sc", 0.7413, 0.9793, 0.9364], ["Ga", 0.2609, 0.1701, 0.5235], ["O", 0.5308, 0.2456, 0.1958], ["O", 0.834, 0.1483, 0.6928], ["Ga", 0.6533, 0.4844, 0.1701], ["Sc", 0.5914, 0.4023, 0.8913], ["Sc", 0.4178, 0.3391, 0.2899], ["Sc", 0.8986, 0.3528, 0.3021], ["O", 0.0051, 0.5878, 0.969], ["Sc", 0.1695, 0.0382, 0.9376], ["O", 0.1387, 0.5129, 0.5553], ["O", 0.9421, 0.5873, 0.6746], ["Sc", 0.3552, 0.5708, 0.0856], ["Sc", 0.4732, 0.6428, 0.3263], ["Sc", 0.343, 0.2876, 0.8147], ["O", 0.3179, 0.0301, 0.4463], ["Sc", 0.6835, 0.1999, 0.1153], ["O", 0.4798, 0.2717, 0.9342], ["O", 0.4172, 0.5907, 0.6648], ["O", 0.978, 0.315, 0.9975], ["O", 0.6633, 0.631, 0.2654], ["O", 0.8825, 0.5045, 0.1784], ["O", 0.5716, 0.6453, 0.4854], ["O", 0.6601, 0.0832, 0.2867], ["O", 0.2108, 0.4749, 0.0979], ["O", 0.3456, 0.9933, 0.956], ["O", 0.1146, 0.8921, 0.7928], ["O", 0.4831, 0.8032, 0.0442], ["O", 0.7515, 0.868, 0.2645], ["O", 0.7897, 0.1561, 0.961], ["O", 0.1175, 0.6129, 0.3419], ["Sc", 0.5879, 0.925, 0.1767], ["O", 0.3532, 0.1796, 0.6603], ["Sc", 0.9933, 0.621, 0.4984], ["Sc", 0.835, 0.0441, 0.2941], ["Sc", 0.7138, 0.0081, 0.6554], ["O", 0.7756, 0.4078, 0.8324], ["O", 0.202, 0.8871, 0.26], ["Sc", 0.3129, 0.8511, 0.1029], ["Sc", 0.7988, 0.7216, 0.1601], ["O", 0.8555, 0.2074, 0.1931], ["O", 0.5036, 0.3076, 0.4614], ["O", 0.8083, 0.9387, 0.5019], ["O", 0.3925, 0.0059, 0.1871], ["O", 0.9998, 0.9858, 0.3406], ["O", 0.2834, 0.2508, 0.3784], ["O", 0.0102, 0.1037, 0.8737], ["Sc", 0.8635, 0.474, 0.9946], ["Sc", 0.958, 0.2037, 0.5679], ["O", 0.2522, 0.4396, 0.8086], ["O", 0.6899, 0.3733, 0.0501], ["Sc", 0.158, 0.3007, 0.0804], ["O", 0.8331, 0.9217, 0.7852], ["Sc", 0.0559, 0.5618, 0.1726], ["O", 0.8862, 0.9917, 0.1059], ["Sc", 0.659, 0.2245, 0.3989], ["Sc", 0.1831, 0.4169, 0.4139], ["Sc", 0.887, 0.2451, 0.8343], ["Ga", 0.9747, 0.9206, 0.4894], ["O", 0.3708, 0.8394, 0.7235], ["O", 0.3286, 0.694, 0.2213], ["O", 0.9783, 0.7372, 0.1698], ["O", 0.1057, 0.1075, 0.1161], ["Ga", 0.979, 0.9874, 0.7559], ["O", 0.5174, 0.8348, 0.3264], ["O", 0.7058, 0.3901, 0.309], ["Sc", 0.2066, 0.8062, 0.653], ["Sc", 0.6937, 0.8125, 0.4254], ["O", 0.6269, 0.1369, 0.5607]]}, "structure_after_r2scan": {"lattice_angstrom": [[11.145, -0.064, -0.281], [-0.064, 10.904, -0.164], [-0.281, -0.164, 11.164]], "sites_fractional": [["Ga", 0.2136, 0.7442, 0.3596], ["O", 0.5019, 0.766, 0.8117], ["O", 0.4819, 0.5457, 0.9334], ["Ga", 0.5231, 0.2284, 0.6271], ["O", 0.1769, 0.6671, 0.747], ["O", 0.5186, 0.3774, 0.7056], ["O", 0.284, 0.2727, 0.2557], ["Sc", 0.4231, 0.1412, 0.0399], ["O", 0.3606, 0.7602, 0.4529], ["O", 0.9798, 0.3387, 0.6931], ["O", 0.683, 0.8352, 0.0221], ["O", 0.6142, 0.0174, 0.7928], ["O", 0.7086, 0.6092, 0.0255], ["O", 0.1021, 0.7766, 0.4907], ["Sc", 0.8393, 0.4492, 0.6563], ["Ga", 0.4357, 0.9177, 0.4449], ["Sc", 0.4477, 0.9606, 0.7919], ["O", 0.3815, 0.4906, 0.3957], ["Ga", 0.9366, 0.1344, 0.0565], ["Sc", 0.347, 0.6042, 0.8102], ["O", 0.855, 0.7222, 0.4518], ["Ga", 0.5721, 0.7085, 0.9612], ["Sc", 0.0321, 0.9084, 0.1785], ["O", 0.2484, 0.2095, 0.9749], ["Sc", 0.7431, 0.5574, 0.4126], ["O", 0.8726, 0.2189, 0.4379], ["O", 0.4928, 0.51, 0.1935], ["O", 0.1435, 0.8691, 0.0396], ["O", 0.5941, 0.0583, 0.05], ["Sc", 0.1092, 0.482, 0.7077], ["Sc", 0.5042, 0.476, 0.5476], ["O", 0.898, 0.4711, 0.441], ["O", 0.2766, 0.6884, 0.9666], ["O", 0.0368, 0.9714, 0.6031], ["Sc", 0.4766, 0.7482, 0.6191], ["Sc", 0.1079, 0.7274, 0.9126], ["O", 0.6908, 0.4416, 0.544], ["Sc", 0.2396, 0.0877, 0.2847], ["O", 0.0669, 0.3765, 0.2547], ["O", 0.5728, 0.8998, 0.553], ["O", 0.1719, 0.1771, 0.6939], ["Sc", 0.7365, 0.982, 0.9315], ["Ga", 0.2648, 0.1359, 0.5655], ["O", 0.5077, 0.2599, 0.1506], ["O", 0.8819, 0.1238, 0.6919], ["Ga", 0.6585, 0.5028, 0.1589], ["Sc", 0.5819, 0.3913, 0.883], ["Sc", 0.4495, 0.3457, 0.2891], ["Sc", 0.8986, 0.3537, 0.2935], ["O", 0.9966, 0.5973, 0.9767], ["Sc", 0.1684, 0.0301, 0.9534], ["O", 0.1421, 0.4723, 0.5405], ["O", 0.9566, 0.5825, 0.6625], ["Sc", 0.3535, 0.5678, 0.0795], ["Sc", 0.4691, 0.6556, 0.3212], ["Sc", 0.3065, 0.2626, 0.8135], ["O", 0.337, 0.0463, 0.4432], ["Sc", 0.6784, 0.2111, 0.1258], ["O", 0.4708, 0.2541, 0.9015], ["O", 0.4102, 0.5888, 0.6475], ["O", 0.9801, 0.3197, 0.0016], ["O", 0.6789, 0.6532, 0.2657], ["O", 0.8755, 0.5014, 0.1736], ["O", 0.5843, 0.6497, 0.4826], ["O", 0.662, 0.1336, 0.3045], ["O", 0.2046, 0.4761, 0.097], ["O", 0.3452, 0.9929, 0.9249], ["O", 0.1025, 0.8911, 0.8145], ["O", 0.4786, 0.7695, 0.0873], ["O", 0.7418, 0.8905, 0.2558], ["O", 0.7887, 0.1628, 0.9574], ["O", 0.129, 0.5938, 0.3393], ["Sc", 0.5791, 0.9195, 0.1618], ["O", 0.3981, 0.1396, 0.6786], ["Sc", 0.013, 0.605, 0.4886], ["Sc", 0.8277, 0.0594, 0.3221], ["Sc", 0.7227, 0.0075, 0.6523], ["O", 0.783, 0.4049, 0.8231], ["O", 0.2032, 0.889, 0.2726], ["Sc", 0.3099, 0.8412, 0.1173], ["Sc", 0.7955, 0.7443, 0.1465], ["O", 0.8601, 0.195, 0.194], ["O", 0.4992, 0.2935, 0.4657], ["O", 0.8003, 0.9564, 0.4887], ["O", 0.3688, 0.0185, 0.1708], ["O", 0.9876, 0.9739, 0.3433], ["O", 0.1622, 0.2105, 0.4535], ["O", 0.0103, 0.1001, 0.8947], ["Sc", 0.8547, 0.4774, 0.99], ["Sc", 0.0078, 0.1864, 0.5763], ["O", 0.2604, 0.4366, 0.8059], ["O", 0.6877, 0.3782, 0.0435], ["Sc", 0.1501, 0.3029, 0.1024], ["O", 0.825, 0.9122, 0.784], ["Sc", 0.0498, 0.5639, 0.168], ["O", 0.8894, 0.9675, 0.0754], ["Sc", 0.687, 0.2597, 0.4385], ["Sc", 0.201, 0.4097, 0.3844], ["Sc", 0.8982, 0.2451, 0.8377], ["Ga", 0.9567, 0.8788, 0.4735], ["O", 0.3428, 0.877, 0.6605], ["O", 0.3125, 0.6855, 0.2213], ["O", 0.9724, 0.7374, 0.1875], ["O", 0.1037, 0.1052, 0.1348], ["Ga", 0.9696, 0.9867, 0.7607], ["O", 0.5204, 0.8521, 0.3206], ["O", 0.6964, 0.3974, 0.2997], ["Sc", 0.1717, 0.8318, 0.6584], ["Sc", 0.6898, 0.8221, 0.4147], ["O", 0.6667, 0.1706, 0.593]]}, "run_times": ["r²SCAN and HSE06 on the channel's crystal in our DFT code (8 atoms): 322 s on 16 vCPUs (Intel Xeon).", "melt and quench of the insulator on the channel with PET-MAD, 10 runs (250 atoms): 617 to 1,292 s each on 16 vCPUs (AMD EPYC, Intel Xeon).", "r²SCAN relaxation of the stack in our DFT code, 10 runs (250 atoms): 325 to 581 s each on 16 vCPUs (AMD EPYC, Intel Xeon).", "melt, quench and vibrations of the glass with PET-MAD, on its energy's gradient, 6 runs (110 atoms): 4,109 to 4,244 s each on 4 vCPUs (AMD EPYC).", "r²SCAN relaxation of the glass in our DFT code, 6 runs (110 atoms): 87 to 909 s each on 16 vCPUs (AMD EPYC, Intel Xeon).", "levels of the glass in our DFT code, once with HSE06 and twice with dielectric-dependent PBE0, 6 runs (110 atoms): 271 to 632 s each on 16 vCPUs (AMD EPYC)."]}